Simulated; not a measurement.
{"series": "A molecule breaks one of a surface atom's bonds (the proton's relay: none; the surface: α-cristobalite SiO₂(101) with 4.9 Si–CH₃ per nm²; the site: 1; the bond: to *O (a back bond); the atom's end groups: (CH₃); the atom's bonds to the solid: 3)", "what_changes": "the etchant", "about": "These values are gathered from the members' own records, and the series may have further members that aren't given here. A pair of members is compared in the methods that have both. The methods disagree on it if two put it in opposite orders, each by more than any stated margin, and it's otherwise too close to tell if one is within that margin. Signs are counted likewise. A percentage is null where the mean size is within the margin. Agreement between methods doesn't show that they're right.", "quantities": [{"quantity": "the barrier from the lowest earlier minimum on the surface to the saddle, in eV", "methods_and_checks": ["Plane-wave PAW DFT on slabs in VASP 6.6.1, with no zero-point terms. A learned potential proposed the structures, r²SCAN+rVV10 converged them, and any other method is a single point on those. Where 17 saddles from the same search were set against experiments, mostly for small molecules on silicon and metals, r²SCAN+rVV10's energy from the gas was off by 0.38 eV on average (70% of their mean size), and too low in 16. Against seven measured activation energies of eliminations from silanes, halodisilanes and germanes in the gas, r²SCAN+rVV10 with zero-point terms was off by 0.18 eV on average (8%), and missed our mark on the changes between like reactions (0.28 eV off, or about 100% of their mean size). On those molecules ωB97M-V (7%) and CCSD(T) (5%) met our marks. The highest step of one atom's removal didn't predict the measured activation energies of eight whole etches of Si and SiO₂, and missed our mark. Three of those, all by halogens or their atoms, had a stage for which no path to a stable product was found, and the other five were off by 0.8 eV on average (about 80%). These checks, and any counts of repeated searches, are from calculations in our DFT code, another code. The quickest 26 of 28 steps that were searched afresh in both codes had the same sort of outcome, though in one a search found only a part of the path. Their r²SCAN+rVV10 barriers and other energies differed by a mean 0.018 eV (under 2%), and by at most 0.05 eV but for two reaction energies (0.13 and 0.28 eV), whose searches probably found different products. The other 2 weren't compared. RPBE has no dispersion term, so can put a state that dispersion binds, as it does a large adsorbed molecule, far too high. The methods' agreement is therefore also counted without it. A value “on a cluster” is a hybrid's on the slab, corrected to the named method on a cluster that is cut from it, and so isn't independent of that hybrid's."], "members": [{"member": "HCl", "r²SCAN+rVV10": 1.59, "CCSD(T) on a cluster": 1.76, "HSE06-D3(BJ)": 1.62, "rev-vdW-DF2": 1.52, "RPBE": 1.74, "ωB97M-V on a cluster": 1.63}, {"member": "HF", "note": "Only a later part of the step has a saddle."}, {"member": "H₂O", "note": "Its own record lists a doubt.", "r²SCAN+rVV10": 1.83, "CCSD(T) on a cluster": 1.93, "HSE06-D3(BJ)": 1.85, "rev-vdW-DF2": 1.72, "RPBE": 1.85, "ωB97M-V on a cluster": 1.86}], "agreement": {"margin": 0.03, "all methods but CCSD(T) on a cluster and RPBE and ωB97M-V on a cluster": {"on_each_member's_sign": {"agree": 2, "disagree": 0}, "on_each_pair's_order": {"agree": 1, "disagree": 0}}, "all methods": {"on_each_member's_sign": {"agree": 2, "disagree": 0}, "on_each_pair's_order": {"agree": 1, "disagree": 0}}, "HSE06-D3(BJ) against r²SCAN+rVV10": {"on_each_member's_sign": {"agree": 2, "disagree": 0}, "on_each_pair's_order": {"agree": 1, "disagree": 0}, "mean_difference": 0.025, "mean_absolute_difference_as_percent_of_the_mean_size": 1.5, "mean_absolute_difference_in_changes_between_members_as_percent_of_their_mean_size": 4.2}, "rev-vdW-DF2 against r²SCAN+rVV10": {"on_each_member's_sign": {"agree": 2, "disagree": 0}, "on_each_pair's_order": {"agree": 1, "disagree": 0}, "mean_difference": -0.09, "mean_absolute_difference_as_percent_of_the_mean_size": 5.3, "mean_absolute_difference_in_changes_between_members_as_percent_of_their_mean_size": 16.7}, "CCSD(T) on a cluster against r²SCAN+rVV10": {"on_each_member's_sign": {"agree": 2, "disagree": 0}, "on_each_pair's_order": {"agree": 1, "disagree": 0}, "mean_difference": 0.135, "mean_absolute_difference_as_percent_of_the_mean_size": 7.9, "mean_absolute_difference_in_changes_between_members_as_percent_of_their_mean_size": 29.2}, "RPBE against r²SCAN+rVV10": {"on_each_member's_sign": {"agree": 2, "disagree": 0}, "on_each_pair's_order": {"agree": 1, "disagree": 0}, "mean_difference": 0.085, "mean_absolute_difference_as_percent_of_the_mean_size": 5.0, "mean_absolute_difference_in_changes_between_members_as_percent_of_their_mean_size": 54.2}, "ωB97M-V on a cluster against r²SCAN+rVV10": {"on_each_member's_sign": {"agree": 2, "disagree": 0}, "on_each_pair's_order": {"agree": 1, "disagree": 0}, "mean_difference": 0.035, "mean_absolute_difference_as_percent_of_the_mean_size": 2.0, "mean_absolute_difference_in_changes_between_members_as_percent_of_their_mean_size": 4.2}}}, {"quantity": "the largest rise on the whole way from the reactants to the products, any desorption included, in eV", "methods_and_checks": ["Plane-wave PAW DFT on slabs in VASP 6.6.1, with no zero-point terms. A learned potential proposed the structures, r²SCAN+rVV10 converged them, and any other method is a single point on those. Where 17 saddles from the same search were set against experiments, mostly for small molecules on silicon and metals, r²SCAN+rVV10's energy from the gas was off by 0.38 eV on average (70% of their mean size), and too low in 16. Against seven measured activation energies of eliminations from silanes, halodisilanes and germanes in the gas, r²SCAN+rVV10 with zero-point terms was off by 0.18 eV on average (8%), and missed our mark on the changes between like reactions (0.28 eV off, or about 100% of their mean size). On those molecules ωB97M-V (7%) and CCSD(T) (5%) met our marks. The highest step of one atom's removal didn't predict the measured activation energies of eight whole etches of Si and SiO₂, and missed our mark. Three of those, all by halogens or their atoms, had a stage for which no path to a stable product was found, and the other five were off by 0.8 eV on average (about 80%). These checks, and any counts of repeated searches, are from calculations in our DFT code, another code. The quickest 26 of 28 steps that were searched afresh in both codes had the same sort of outcome, though in one a search found only a part of the path. Their r²SCAN+rVV10 barriers and other energies differed by a mean 0.018 eV (under 2%), and by at most 0.05 eV but for two reaction energies (0.13 and 0.28 eV), whose searches probably found different products. The other 2 weren't compared. RPBE has no dispersion term, so can put a state that dispersion binds, as it does a large adsorbed molecule, far too high. The methods' agreement is therefore also counted without it. A value “on a cluster” is a hybrid's on the slab, corrected to the named method on a cluster that is cut from it, and so isn't independent of that hybrid's."], "members": [{"member": "HCl", "r²SCAN+rVV10": 1.59, "CCSD(T) on a cluster": 1.76, "HSE06-D3(BJ)": 1.62, "rev-vdW-DF2": 1.52, "RPBE": 1.74, "ωB97M-V on a cluster": 1.63}, {"member": "HF", "note": "Only a later part of the step has a saddle."}, {"member": "H₂O", "note": "Its own record lists a doubt.", "r²SCAN+rVV10": 1.83, "CCSD(T) on a cluster": 1.93, "HSE06-D3(BJ)": 1.85, "rev-vdW-DF2": 1.72, "RPBE": 1.96, "ωB97M-V on a cluster": 1.86}], "agreement": {"margin": 0.03, "all methods but CCSD(T) on a cluster and RPBE and ωB97M-V on a cluster": {"on_each_member's_sign": {"agree": 2, "disagree": 0}, "on_each_pair's_order": {"agree": 1, "disagree": 0}}, "all methods": {"on_each_member's_sign": {"agree": 2, "disagree": 0}, "on_each_pair's_order": {"agree": 1, "disagree": 0}}, "HSE06-D3(BJ) against r²SCAN+rVV10": {"on_each_member's_sign": {"agree": 2, "disagree": 0}, "on_each_pair's_order": {"agree": 1, "disagree": 0}, "mean_difference": 0.025, "mean_absolute_difference_as_percent_of_the_mean_size": 1.5, "mean_absolute_difference_in_changes_between_members_as_percent_of_their_mean_size": 4.2}, "rev-vdW-DF2 against r²SCAN+rVV10": {"on_each_member's_sign": {"agree": 2, "disagree": 0}, "on_each_pair's_order": {"agree": 1, "disagree": 0}, "mean_difference": -0.09, "mean_absolute_difference_as_percent_of_the_mean_size": 5.3, "mean_absolute_difference_in_changes_between_members_as_percent_of_their_mean_size": 16.7}, "CCSD(T) on a cluster against r²SCAN+rVV10": {"on_each_member's_sign": {"agree": 2, "disagree": 0}, "on_each_pair's_order": {"agree": 1, "disagree": 0}, "mean_difference": 0.135, "mean_absolute_difference_as_percent_of_the_mean_size": 7.9, "mean_absolute_difference_in_changes_between_members_as_percent_of_their_mean_size": 29.2}, "RPBE against r²SCAN+rVV10": {"on_each_member's_sign": {"agree": 2, "disagree": 0}, "on_each_pair's_order": {"agree": 1, "disagree": 0}, "mean_difference": 0.14, "mean_absolute_difference_as_percent_of_the_mean_size": 8.2, "mean_absolute_difference_in_changes_between_members_as_percent_of_their_mean_size": 8.3}, "ωB97M-V on a cluster against r²SCAN+rVV10": {"on_each_member's_sign": {"agree": 2, "disagree": 0}, "on_each_pair's_order": {"agree": 1, "disagree": 0}, "mean_difference": 0.035, "mean_absolute_difference_as_percent_of_the_mean_size": 2.0, "mean_absolute_difference_in_changes_between_members_as_percent_of_their_mean_size": 4.2}}}, {"quantity": "the saddle's energy from the gas, in eV", "methods_and_checks": ["Plane-wave PAW DFT on slabs in VASP 6.6.1, with no zero-point terms. A learned potential proposed the structures, r²SCAN+rVV10 converged them, and any other method is a single point on those. Where 17 saddles from the same search were set against experiments, mostly for small molecules on silicon and metals, r²SCAN+rVV10's energy from the gas was off by 0.38 eV on average (70% of their mean size), and too low in 16. Against seven measured activation energies of eliminations from silanes, halodisilanes and germanes in the gas, r²SCAN+rVV10 with zero-point terms was off by 0.18 eV on average (8%), and missed our mark on the changes between like reactions (0.28 eV off, or about 100% of their mean size). On those molecules ωB97M-V (7%) and CCSD(T) (5%) met our marks. The highest step of one atom's removal didn't predict the measured activation energies of eight whole etches of Si and SiO₂, and missed our mark. Three of those, all by halogens or their atoms, had a stage for which no path to a stable product was found, and the other five were off by 0.8 eV on average (about 80%). These checks, and any counts of repeated searches, are from calculations in our DFT code, another code. The quickest 26 of 28 steps that were searched afresh in both codes had the same sort of outcome, though in one a search found only a part of the path. Their r²SCAN+rVV10 barriers and other energies differed by a mean 0.018 eV (under 2%), and by at most 0.05 eV but for two reaction energies (0.13 and 0.28 eV), whose searches probably found different products. The other 2 weren't compared. RPBE has no dispersion term, so can put a state that dispersion binds, as it does a large adsorbed molecule, far too high. The methods' agreement is therefore also counted without it. A value “on a cluster” is a hybrid's on the slab, corrected to the named method on a cluster that is cut from it, and so isn't independent of that hybrid's."], "members": [{"member": "HCl", "r²SCAN+rVV10": 1.27, "CCSD(T) on a cluster": 1.44, "HSE06-D3(BJ)": 1.28, "rev-vdW-DF2": 1.2, "RPBE": 1.77, "ωB97M-V on a cluster": 1.3}, {"member": "HF", "note": "Only a later part of the step has a saddle."}, {"member": "H₂O", "note": "Its own record lists a doubt.", "r²SCAN+rVV10": 1.42, "CCSD(T) on a cluster": 1.62, "HSE06-D3(BJ)": 1.52, "rev-vdW-DF2": 1.39, "RPBE": 1.96, "ωB97M-V on a cluster": 1.53}], "agreement": {"margin": 0.03, "all methods but CCSD(T) on a cluster and RPBE and ωB97M-V on a cluster": {"on_each_member's_sign": {"agree": 2, "disagree": 0}, "on_each_pair's_order": {"agree": 1, "disagree": 0}}, "all methods": {"on_each_member's_sign": {"agree": 2, "disagree": 0}, "on_each_pair's_order": {"agree": 1, "disagree": 0}}, "HSE06-D3(BJ) against r²SCAN+rVV10": {"on_each_member's_sign": {"agree": 2, "disagree": 0}, "on_each_pair's_order": {"agree": 1, "disagree": 0}, "mean_difference": 0.055, "mean_absolute_difference_as_percent_of_the_mean_size": 4.1, "mean_absolute_difference_in_changes_between_members_as_percent_of_their_mean_size": 60.0}, "rev-vdW-DF2 against r²SCAN+rVV10": {"on_each_member's_sign": {"agree": 2, "disagree": 0}, "on_each_pair's_order": {"agree": 1, "disagree": 0}, "mean_difference": -0.05, "mean_absolute_difference_as_percent_of_the_mean_size": 3.7, "mean_absolute_difference_in_changes_between_members_as_percent_of_their_mean_size": 26.7}, "CCSD(T) on a cluster against r²SCAN+rVV10": {"on_each_member's_sign": {"agree": 2, "disagree": 0}, "on_each_pair's_order": {"agree": 1, "disagree": 0}, "mean_difference": 0.185, "mean_absolute_difference_as_percent_of_the_mean_size": 13.8, "mean_absolute_difference_in_changes_between_members_as_percent_of_their_mean_size": 20.0}, "RPBE against r²SCAN+rVV10": {"on_each_member's_sign": {"agree": 2, "disagree": 0}, "on_each_pair's_order": {"agree": 1, "disagree": 0}, "mean_difference": 0.52, "mean_absolute_difference_as_percent_of_the_mean_size": 38.7, "mean_absolute_difference_in_changes_between_members_as_percent_of_their_mean_size": 26.7}, "ωB97M-V on a cluster against r²SCAN+rVV10": {"on_each_member's_sign": {"agree": 2, "disagree": 0}, "on_each_pair's_order": {"agree": 1, "disagree": 0}, "mean_difference": 0.07, "mean_absolute_difference_as_percent_of_the_mean_size": 5.2, "mean_absolute_difference_in_changes_between_members_as_percent_of_their_mean_size": 53.3}}}, {"quantity": "the adsorption energy, in eV", "methods_and_checks": ["Plane-wave PAW DFT on slabs in VASP 6.6.1, with no zero-point terms. A learned potential proposed the structures, r²SCAN+rVV10 converged them, and any other method is a single point on those. Where 17 saddles from the same search were set against experiments, mostly for small molecules on silicon and metals, r²SCAN+rVV10's energy from the gas was off by 0.38 eV on average (70% of their mean size), and too low in 16. Against seven measured activation energies of eliminations from silanes, halodisilanes and germanes in the gas, r²SCAN+rVV10 with zero-point terms was off by 0.18 eV on average (8%), and missed our mark on the changes between like reactions (0.28 eV off, or about 100% of their mean size). On those molecules ωB97M-V (7%) and CCSD(T) (5%) met our marks. The highest step of one atom's removal didn't predict the measured activation energies of eight whole etches of Si and SiO₂, and missed our mark. Three of those, all by halogens or their atoms, had a stage for which no path to a stable product was found, and the other five were off by 0.8 eV on average (about 80%). These checks, and any counts of repeated searches, are from calculations in our DFT code, another code. The quickest 26 of 28 steps that were searched afresh in both codes had the same sort of outcome, though in one a search found only a part of the path. Their r²SCAN+rVV10 barriers and other energies differed by a mean 0.018 eV (under 2%), and by at most 0.05 eV but for two reaction energies (0.13 and 0.28 eV), whose searches probably found different products. The other 2 weren't compared. RPBE has no dispersion term, so can put a state that dispersion binds, as it does a large adsorbed molecule, far too high. The methods' agreement is therefore also counted without it. A value “on a cluster” is a hybrid's on the slab, corrected to the named method on a cluster that is cut from it, and so isn't independent of that hybrid's."], "members": [{"member": "HCl", "r²SCAN+rVV10": -0.33, "CCSD(T) on a cluster": -0.33, "HSE06-D3(BJ)": -0.33, "rev-vdW-DF2": -0.32, "RPBE": 0.03, "ωB97M-V on a cluster": -0.33}, {"member": "HF", "note": "Its own record lists a doubt. Its path starts with one bond already parted, for which no saddle was located.", "r²SCAN+rVV10": -0.47, "CCSD(T) on a cluster": -0.37, "HSE06-D3(BJ)": -0.38, "rev-vdW-DF2": -0.41, "RPBE": -0.09, "ωB97M-V on a cluster": -0.39}, {"member": "H₂O", "note": "Its own record lists a doubt.", "r²SCAN+rVV10": -0.41, "CCSD(T) on a cluster": -0.31, "HSE06-D3(BJ)": -0.32, "rev-vdW-DF2": -0.33, "RPBE": 0.11, "ωB97M-V on a cluster": -0.33}], "agreement": {"margin": 0.03, "all methods but CCSD(T) on a cluster and RPBE and ωB97M-V on a cluster": {"on_each_member's_sign": {"agree": 3, "disagree": 0}, "on_each_pair's_order": {"agree": 2, "disagree": 0, "too_close_to_tell": 1}}, "all methods": {"on_each_member's_sign": {"agree": 1, "disagree": 1, "too_close_to_tell": 1}, "on_each_pair's_order": {"agree": 2, "disagree": 1}}, "HSE06-D3(BJ) against r²SCAN+rVV10": {"on_each_member's_sign": {"agree": 3, "disagree": 0}, "on_each_pair's_order": {"agree": 2, "disagree": 0, "too_close_to_tell": 1}, "mean_difference": 0.06, "mean_absolute_difference_as_percent_of_the_mean_size": 14.9, "mean_absolute_difference_in_changes_between_members_as_percent_of_their_mean_size": 64.3}, "rev-vdW-DF2 against r²SCAN+rVV10": {"on_each_member's_sign": {"agree": 3, "disagree": 0}, "on_each_pair's_order": {"agree": 2, "disagree": 0, "too_close_to_tell": 1}, "mean_difference": 0.05, "mean_absolute_difference_as_percent_of_the_mean_size": 12.4, "mean_absolute_difference_in_changes_between_members_as_percent_of_their_mean_size": 50.0}, "CCSD(T) on a cluster against r²SCAN+rVV10": {"on_each_member's_sign": {"agree": 3, "disagree": 0}, "on_each_pair's_order": {"agree": 2, "disagree": 0, "too_close_to_tell": 1}, "mean_difference": 0.0667, "mean_absolute_difference_as_percent_of_the_mean_size": 16.5, "mean_absolute_difference_in_changes_between_members_as_percent_of_their_mean_size": 71.4}, "RPBE against r²SCAN+rVV10": {"on_each_member's_sign": {"agree": 1, "disagree": 1, "too_close_to_tell": 1}, "on_each_pair's_order": {"agree": 2, "disagree": 1}, "mean_difference": 0.42, "mean_absolute_difference_as_percent_of_the_mean_size": 104.1, "mean_absolute_difference_in_changes_between_members_as_percent_of_their_mean_size": 114.3}, "ωB97M-V on a cluster against r²SCAN+rVV10": {"on_each_member's_sign": {"agree": 3, "disagree": 0}, "on_each_pair's_order": {"agree": 2, "disagree": 0, "too_close_to_tell": 1}, "mean_difference": 0.0533, "mean_absolute_difference_as_percent_of_the_mean_size": 13.2, "mean_absolute_difference_in_changes_between_members_as_percent_of_their_mean_size": 57.1}}}, {"quantity": "the reaction energy, in eV", "methods_and_checks": ["Plane-wave PAW DFT on slabs in VASP 6.6.1, with no zero-point terms. A learned potential proposed the structures, r²SCAN+rVV10 converged them, and any other method is a single point on those. Where 17 saddles from the same search were set against experiments, mostly for small molecules on silicon and metals, r²SCAN+rVV10's energy from the gas was off by 0.38 eV on average (70% of their mean size), and too low in 16. Against seven measured activation energies of eliminations from silanes, halodisilanes and germanes in the gas, r²SCAN+rVV10 with zero-point terms was off by 0.18 eV on average (8%), and missed our mark on the changes between like reactions (0.28 eV off, or about 100% of their mean size). On those molecules ωB97M-V (7%) and CCSD(T) (5%) met our marks. The highest step of one atom's removal didn't predict the measured activation energies of eight whole etches of Si and SiO₂, and missed our mark. Three of those, all by halogens or their atoms, had a stage for which no path to a stable product was found, and the other five were off by 0.8 eV on average (about 80%). These checks, and any counts of repeated searches, are from calculations in our DFT code, another code. The quickest 26 of 28 steps that were searched afresh in both codes had the same sort of outcome, though in one a search found only a part of the path. Their r²SCAN+rVV10 barriers and other energies differed by a mean 0.018 eV (under 2%), and by at most 0.05 eV but for two reaction energies (0.13 and 0.28 eV), whose searches probably found different products. The other 2 weren't compared. RPBE has no dispersion term, so can put a state that dispersion binds, as it does a large adsorbed molecule, far too high. The methods' agreement is therefore also counted without it. A value “on a cluster” is a hybrid's on the slab, corrected to the named method on a cluster that is cut from it, and so isn't independent of that hybrid's."], "members": [{"member": "HCl", "note": "It's to the lowest product found, which is at another bond or site than the path. The path's own is +0.63 eV in r²SCAN+rVV10.", "r²SCAN+rVV10": 0.06, "HSE06-D3(BJ)": 0.11, "rev-vdW-DF2": 0.08, "RPBE": 0.63}, {"member": "HF", "note": "Its own record lists a doubt. It's to the lowest product found, which is at another bond or site than the path. The path's own is +0.48 eV in r²SCAN+rVV10. ", "r²SCAN+rVV10": -0.51, "HSE06-D3(BJ)": -0.35, "rev-vdW-DF2": -0.42, "RPBE": -0.06}, {"member": "H₂O", "note": "Its own record lists a doubt. It's to the lowest product found, which is at another bond or site than the path. The path's own is +1.00 eV in r²SCAN+rVV10.", "r²SCAN+rVV10": -0.1, "HSE06-D3(BJ)": 0.03, "rev-vdW-DF2": -0.02, "RPBE": 0.47}], "agreement": {"margin": 0.03, "all methods but RPBE": {"on_each_member's_sign": {"agree": 2, "disagree": 0, "too_close_to_tell": 1}, "on_each_pair's_order": {"agree": 3, "disagree": 0}}, "all methods": {"on_each_member's_sign": {"agree": 2, "disagree": 1}, "on_each_pair's_order": {"agree": 3, "disagree": 0}}, "HSE06-D3(BJ) against r²SCAN+rVV10": {"on_each_member's_sign": {"agree": 2, "disagree": 0, "too_close_to_tell": 1}, "on_each_pair's_order": {"agree": 3, "disagree": 0}, "mean_difference": 0.113, "mean_absolute_difference_as_percent_of_the_mean_size": 50.7, "mean_absolute_difference_in_changes_between_members_as_percent_of_their_mean_size": 19.3}, "rev-vdW-DF2 against r²SCAN+rVV10": {"on_each_member's_sign": {"agree": 2, "disagree": 0, "too_close_to_tell": 1}, "on_each_pair's_order": {"agree": 3, "disagree": 0}, "mean_difference": 0.0633, "mean_absolute_difference_as_percent_of_the_mean_size": 28.4, "mean_absolute_difference_in_changes_between_members_as_percent_of_their_mean_size": 12.3}, "RPBE against r²SCAN+rVV10": {"on_each_member's_sign": {"agree": 2, "disagree": 1}, "on_each_pair's_order": {"agree": 3, "disagree": 0}, "mean_difference": 0.53, "mean_absolute_difference_as_percent_of_the_mean_size": 237.3, "mean_absolute_difference_in_changes_between_members_as_percent_of_their_mean_size": 21.1}}}]}